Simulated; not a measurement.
{"formula": "ScZr8", "space_group": "I4/mmm", "property": "Bader charges", "method": {"name": "r²SCAN, with Bader's analysis of the density", "program": "our DFT code", "known_error": "In our tests on over 100 crystals, our DFT code's and VASP's mean charges of an element differed by 0.01 e in the median, and by about 0.3 e at most, in perchlorates, where our DFT code's match a calculation with all the electrons."}, "notes": ["Sites are numbered by element in the order of the structure's list, and are given only where an element's atoms differ by 0.05 e or more.", "A Bader charge is not an oxidation state: in a salt it's usually smaller, and in an alloy it also counts how the atoms share the space.", "Our own script averages the atoms' charges, and gives any maximum of the density on a bond between two like atoms of a non-metal or metalloid to those atoms.", "Electrons between the atoms, as in an electride, count as an atom's unless the density has a maximum there."], "values": {"mean_charges_e": {"Sc": 1.16, "Zr": -0.14}, "charges_of_unlike_sites_e": {"Zr1": -0.24, "Zr2": -0.04}, "mean_basin_volumes_Å3": {"Sc": 13.7, "Zr": 24.6}, "electrons_outside_the_atoms_per_formula_unit": 0.03}, "structure": {"cell": {"a": 9.659, "c": 4.51}, "sites": [["Sc", "2a", 0, 0, 0], ["Zr", "8h", 0.3331, 0.3331, 0], ["Zr", "8i", 0.3341, 0, 0]], "relaxed_in": "r²SCAN", "starting_structure": "a calculated one from the Alexandria database"}, "ground_state": {"method": "r²SCAN", "program": "our DFT code", "energy_above_hull_meV_per_atom": 88, "magnetic_order": "none"}, "notes_on_the_results": {"notes": ["The density has maxima away from the nuclei, whose 0.03 electrons per formula unit belong to no atom.", "The remaining notes are on the crystal's structure and ground state.", "The crystal lies 88 meV per atom above another structure of this formula, one built by analogy with a form of ScZr₂Zn₆, in space group P6/mmm."]}, "run_times": {"this_property": ["Our DFT code, r²SCAN single point with Bader charges (9 atoms, 375 k-points): 54 s on 4 vCPUs (Intel Xeon)."]}}